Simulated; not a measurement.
{"formula": "Ba4ZnAl3", "space_group": "Pmm2", "property": "plasma frequency and Fermi velocity", "method": {"name": "r²SCAN", "program": "The DFT code and BoltzTraP2 26.3.1", "known_error": "In our tests on 28 metals, its plasma frequencies missed the measured ones by 13% in the median and were mostly too high, most of all in the magnets Fe and FeSn, at 1.7 and 2.6 times the measured."}, "notes": ["BoltzTraP2 interpolated the bands from 138 irreducible k-points. The sums over the Fermi surface are at 300 K, without spin–orbit coupling. The plasma frequency is Drude's, unscreened. All electrons are taken to have one mean free path λ, which isn't calculated. Correlations that make electrons heavier are left out.", "These are the figures of the magnetic order that is given, and can change much with that order."], "caution": "The crystal's structure or ground state is in some doubt; see the notes after the results.", "structure": {"cell": {"a": 4.713, "b": 5.463, "c": 11.468}, "sites": [["Ba", "1a", 0, 0, 0], ["Ba", "1b", 0, 0.5, 0.4882], ["Ba", "1c", 0.5, 0, 0.6989], ["Ba", "1d", 0.5, 0.5, 0.1984], ["Zn", "1a", 0, 0, 0.3055], ["Al", "1b", 0, 0.5, 0.7982], ["Al", "1c", 0.5, 0, 0.3842], ["Al", "1d", 0.5, 0.5, 0.8956]], "relaxed_in": "r²SCAN", "starting_structure": "a calculated one from the Alexandria database"}, "values": {"plasma_frequency_eV": 2.38, "rms_fermi_velocity_1e5_m_per_s": 3.3, "resistivity_times_mean_free_path_1e-16_ohm_m2": 30.4, "lowest_plasma_frequency_eV": 1.44, "highest_plasma_frequency_eV": 3.41, "resistivity_times_mean_free_path_along_best_axis_1e-16_ohm_m2": 15.9, "resistivity_times_mean_free_path_along_worst_axis_1e-16_ohm_m2": 72.4, "spin_polarisation_of_current_percent": -26}, "ground_state": {"method": "r²SCAN", "program": "dft", "energy_above_hull_meV_per_atom": 53, "magnetic_order": "ferromagnetic"}, "notes_on_the_results": {"notes": ["The plasma frequency is 3.41 eV along a, 1.85 along b and 1.44 along c, with a root mean square of 2.38.", "The resistivity times λ is 15.9 × 10⁻¹⁶ Ω m² along a, 46.1 along b and 72.4 along c, with a harmonic mean of 30.4.", "The mean plasma frequency is 1.45 eV for the majority spin and 1.89 eV for the minority spin, which add in squares. In these sums the two spins have 0.34 and 0.40 states per eV and atom, with root-mean-square velocities of 2.96 and 3.56 × 10⁵ m/s. With one relaxation time, the current's spin polarisation is 26%, in favour of the minority spin.", "The remaining notes are on the crystal's structure and ground state.", "DFT often gives a metal weak moments that the real one lacks, so this one's may not be real."]}, "run_times": {"this_property": ["r²SCAN single point with band energies, 3 runs (8 atoms, 336 k-points, spin-polarised): from 32 s (bands at 138 k-points) to 2.9 min (bands at 320 k-points) on 16 vCPUs, summing to 4.9 min.", "BoltzTraP2, band interpolation and Boltzmann transport, 2 runs (8 atoms, 10 bands): 2 s (56 irreducible k-points) and 3 s (138 irreducible k-points) on 4 vCPUs (AMD EPYC).", "Together these used 79 vCPU-minutes."]}}